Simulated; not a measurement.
{"material": "amorphous SiO₂/largely crystalline HfO₂ with an oxide layer of 75% W and 25% Rb", "family": "dipole layers between amorphous silica and largely crystalline hafnia", "design": {"dopant": "W", "codopant": "Rb", "share": 25}, "added_cations_1e14_per_cm2": {"Rb": 1.81, "W": 5.44}, "method": "Learned potentials made this structure. NEP89 quenched the two films, and PET-MAD relaxed them, and then, with every mass set to 25 u, melted the middle of the stack at 5000 K, held it at 3200 K for 4.5 ps, cooled it to 1400 K in 9 ps and then to 100 K, and relaxed it. r²SCAN at 500 eV (PAW, Γ point, dipole correction) then relaxed it for up to 12 steps, towards 0.12 eV/Å. Atoms tagged 0 stayed where the potentials put them, and those tagged 2 moved as one body. The undoped stacks' and crystalline oxides' values were calculated beforehand in the DFT code, with the same PAW files. A threshold shift is the vacuum step of a blank, which is the same stack with a layer of HfO₂, less this stack's.", "check_against_measurements": "This method missed its check: for six elements, differences between mean shifts were 0.32 V off, where 0.25 was allowed and predicting no change gives 0.44. That supports a large change's direction, and not its size. The other quantities are unchecked. No measured shift was compared for Rb. No measured shift was compared for W.", "limits": "There is no silicon channel, gate metal or fixed charge, and the layer was put at the interface by hand. The potentials have no explicit long-range electrostatics. PET-MAD's energies favour large dipoles more than r²SCAN's do, so it probably exaggerates differences between layers. The slab's free faces can set its gap. The melt's height is fixed by an assumed volume for each oxide, which the added thickness mostly repeats.", "note": "This is one small glass. Its step scatters from glass to glass by 0.6 to 1.2 V, depending on the layer, so only the mean of many is a prediction. A state's shares are as the DFT code divides it among the atoms, and another division would give other shares.", "zero_of_the_shifts": "The blank only adds HfO₂ to HfO₂, which should shift nothing, yet its vacuum step lies 0.26 ± 0.05 V from that of the stack with no layer, for an unknown cause. So the zero of these shifts is unsure by about that much, and those from the blank were mostly more negative than the measured ones.", "threshold_shift_of_all_cells_V": {"mean": -0.943, "standard_error": 0.091, "cells": 125, "mean_from_the_stack_with_no_layer": -0.665}, "left_out_of_the_mean_because": "the gap was under 0.2 eV", "r2SCAN": {"vacuum_step_hafnia_less_silica_eV": -3.264, "slab_gap_eV": 0.066, "highest_filled_state_shares": {"Si": 0.05, "O": 0.94, "Hf": 0.0, "W": 0.0, "Rb": 0.01}, "lowest_empty_state_shares": {"Si": 0.0, "O": 0.37, "Hf": 0.04, "W": 0.59, "Rb": 0.0}, "threshold_shift_V": 1.57, "largest_force_left_eV_per_angstrom": 0.783, "dopants": {"Rb": {"effective_coordination_number": 3.24, "oxygen_bond_angstrom": 2.795, "share_of_its_oxygens_on_Si": 0.83, "share_of_its_oxygens_on_Hf": 0.0}, "W": {"effective_coordination_number": 4.51, "oxygen_bond_angstrom": 1.835, "share_of_its_oxygens_on_Si": 0.16, "share_of_its_oxygens_on_Hf": 0.6}}, "Si_O_Si_bridges": 45, "oxygens_on_one_Si": 6, "O_O_bonds": 0}, "structure_from_the_learned_potentials": {"cell_angstrom": [10.5, 10.5, 30.0], "elements": "Si O O O O O Si O O O O O Si Si O Si O O O Si O O O Si O Si Si Si O O Si Si O Si Si Si O O O Si Si O Si O O Si O O O O O Si O Si O O O O Si O Si O Si O O O O O O O O O O O O O O O Hf Hf O O O O O Hf Hf Hf Hf O O O O O O O Hf O Hf Hf O Hf O Hf Hf O O O O O Hf O O O O O O Hf O O O Hf O O Hf Hf O Hf O O Hf O Hf Hf O Hf O O O O O O Hf Hf O O O W W O O W O O O Rb O O O Rb O W O O O W O W O O O", "tags": "110111110011111110000100100001110110001000001000001010101010001011100111111222121221212111212211212222212221112112122112121111122212212211122211111111111111111111111111111", "positions_angstrom": [[9.641, 1.145, 11.615], [9.316, 3.862, 10.945], [5.498, 1.942, 7.587], [2.294, 3.893, 14.411], [1.421, 0.059, 19.14], [3.032, 6.476, 10.503], [2.131, 6.296, 9.251], [1.509, 1.778, 13.357], [8.62, 5.064, 6.488], [3.021, 6.167, 7.794], [1.739, 9.677, 14.008], [7.286, 5.43, 11.193], [6.468, 8.853, 10.504], [6.728, 1.159, 10.879], [3.327, 2.945, 11.995], [7.731, 3.862, 11.32], [7.977, 8.057, 10.61], [2.45, 4.68, 5.584], [6.457, 4.384, 7.816], [3.416, 8.642, 6.048], [3.221, 0.674, 7.227], [8.389, 5.952, 8.935], [1.993, 8.897, 6.844], [6.089, 3.212, 6.765], [7.344, 3.366, 12.846], [8.752, 9.887, 7.11], [2.376, 6.126, 6.279], [6.188, 8.374, 7.599], [5.011, 3.895, 5.762], [3.808, 1.628, 9.71], [0.126, 4.868, 10.931], [3.86, 1.537, 11.329], [9.232, 0.253, 5.81], [8.362, 6.498, 10.453], [8.127, 2.373, 13.884], [0.744, 7.982, 7.371], [3.233, 3.182, 7.58], [9.786, 8.64, 7.282], [1.06, 7.523, 8.889], [7.53, 5.58, 7.603], [8.826, 3.444, 6.389], [0.48, 1.343, 7.427], [0.002, 1.269, 5.868], [3.533, 9.895, 5.018], [1.041, 5.001, 9.606], [3.462, 3.5, 5.981], [7.404, 2.807, 5.917], [4.726, 8.61, 6.982], [8.807, 0.345, 8.429], [3.287, 2.171, 5.074], [5.042, 6.886, 16.233], [3.953, 1.818, 8.129], [8.101, 0.611, 11.608], [2.821, 0.724, 5.621], [0.2, 10.472, 12.042], [9.991, 2.781, 5.461], [6.473, 10.422, 9.894], [9.069, 2.975, 7.931], [2.02, 3.251, 12.917], [6.768, 6.92, 7.181], [9.789, 1.638, 8.488], [0.836, 6.633, 6.441], [1.614, 0.26, 12.81], [7.237, 9.408, 6.936], [5.86, 8.721, 11.931], [10.154, 1.632, 10.116], [9.485, 2.026, 13.029], [3.229, 7.18, 5.367], [1.272, 0.677, 5.107], [9.82, 6.288, 11.189], [7.075, 2.686, 10.37], [5.883, 8.17, 9.165], [10.484, 5.105, 19.255], [1.179, 5.641, 21.358], [8.886, 2.695, 21.028], [10.136, 5.456, 24.933], [2.079, 5.461, 24.972], [7.647, 3.713, 23.164], [2.641, 1.734, 19.639], [0.931, 0.206, 24.553], [1.108, 8.725, 20.906], [10.173, 3.705, 22.975], [2.08, 8.955, 24.972], [9.02, 5.393, 21.37], [4.88, 5.467, 24.914], [2.694, 8.936, 19.543], [3.511, 8.96, 23.438], [0.128, 3.798, 20.909], [10.47, 6.401, 17.77], [0.56, 7.63, 16.165], [4.882, 1.967, 24.916], [6.384, 9.029, 20.65], [10.173, 7.207, 22.976], [4.922, 7.212, 22.955], [3.623, 1.62, 21.357], [6.333, 1.9, 20.942], [8.764, 5.463, 23.46], [6.918, 3.804, 18.703], [8.763, 1.963, 23.46], [0.931, 7.208, 24.554], [7.649, 7.215, 23.164], [6.172, 0.215, 24.547], [4.881, 8.964, 24.912], [0.057, 0.95, 17.54], [0.932, 3.707, 24.554], [2.393, 0.207, 23.154], [4.921, 3.71, 22.959], [4.107, 5.108, 18.379], [5.823, 9.628, 16.133], [2.086, 3.664, 19.93], [6.173, 3.714, 24.547], [6.427, 5.604, 20.816], [1.313, 4.924, 16.87], [7.321, 5.465, 24.977], [1.625, 7.164, 18.886], [2.395, 3.71, 23.157], [10.136, 8.963, 24.932], [7.977, 9.09, 19.386], [6.448, 2.155, 16.796], [2.082, 1.956, 24.972], [9.416, 0.05, 19.172], [6.173, 7.215, 24.544], [3.769, 5.868, 21.214], [9.356, 7.58, 19.006], [2.526, 5.53, 19.777], [5.325, 7.172, 20.928], [6.929, 0.065, 18.295], [3.512, 1.96, 23.44], [7.323, 1.966, 24.982], [7.645, 0.216, 23.166], [7.16, 3.672, 20.78], [7.32, 8.966, 24.978], [3.511, 5.462, 23.44], [5.184, 0.322, 20.892], [2.392, 7.21, 23.153], [8.763, 8.966, 23.458], [9.022, 8.919, 21.257], [0.389, 2.437, 15.78], [3.781, 8.906, 21.287], [4.92, 0.213, 22.959], [10.14, 1.957, 24.928], [10.171, 0.203, 22.973], [10.254, 6.985, 20.875], [0.06, 10.429, 20.842], [6.266, 4.562, 16.505], [3.221, 8.862, 17.078], [0.843, 1.799, 20.871], [7.995, 3.828, 16.961], [5.123, 8.186, 17.291], [8.866, 5.386, 16.984], [2.901, 0.308, 11.822], [1.931, 8.689, 15.634], [1.038, 10.243, 16.444], [9.128, 2.665, 17.747], [4.521, 2.523, 18.881], [8.185, 8.844, 13.42], [6.762, 7.983, 18.06], [1.018, 4.271, 12.18], [4.37, 7.662, 19.024], [4.53, 6.425, 12.598], [1.782, 2.234, 17.734], [5.002, 3.753, 17.686], [8.391, 3.334, 15.22], [8.818, 0.154, 16.516], [2.898, 7.516, 14.808], [7.053, 0.496, 16.518], [5.392, 1.333, 11.798], [1.815, 3.389, 16.164], [3.972, 0.04, 19.278], [3.767, 3.242, 16.424], [7.364, 1.087, 14.561]]}, "structure_after_r2SCAN": {"cell_angstrom": [10.5, 10.5, 30.0], "elements": "Si O O O O O Si O O O O O Si Si O Si O O O Si O O O Si O Si Si Si O O Si Si O Si Si Si O O O Si Si O Si O O Si O O O O O Si O Si O O O O Si O Si O Si O O O O O O O O O O O O O O O Hf Hf O O O O O Hf Hf Hf Hf O O O O O O O Hf O Hf Hf O Hf O Hf Hf O O O O O Hf O O O O O O Hf O O O Hf O O Hf Hf O Hf O O Hf O Hf Hf O Hf O O O O O O Hf Hf O O O W W O O W O O O Rb O O O Rb O W O O O W O W O O O", "tags": "110111110011111110000100100001110110001000001000001010101010001011100111111222121221212111212211212222212221112112122112121111122212212211122211111111111111111111111111111", "positions_angstrom": [[9.791, 1.372, 11.615], [9.448, 4.053, 10.879], [5.498, 1.942, 7.587], [2.917, 4.357, 14.087], [2.501, 1.048, 19.017], [3.034, 6.56, 10.513], [2.182, 6.359, 9.235], [1.813, 2.135, 13.37], [8.62, 5.064, 6.488], [3.021, 6.167, 7.794], [1.92, 10.063, 14.043], [7.415, 5.668, 11.158], [6.654, 9.044, 10.466], [6.892, 1.341, 10.974], [3.496, 3.163, 11.757], [7.886, 4.114, 11.305], [8.153, 8.245, 10.469], [2.45, 4.68, 5.584], [6.457, 4.384, 7.816], [3.416, 8.642, 6.048], [3.221, 0.674, 7.227], [8.448, 6.016, 8.884], [1.993, 8.897, 6.844], [6.089, 3.212, 6.765], [7.643, 3.775, 12.905], [8.752, 9.887, 7.11], [2.376, 6.126, 6.279], [6.188, 8.374, 7.599], [5.011, 3.895, 5.762], [3.926, 1.6, 9.699], [0.253, 5.048, 10.867], [4.035, 1.692, 11.288], [9.232, 0.253, 5.81], [8.499, 6.676, 10.351], [8.652, 2.947, 13.855], [0.744, 7.982, 7.371], [3.233, 3.182, 7.58], [9.786, 8.64, 7.282], [1.081, 7.562, 8.891], [7.53, 5.58, 7.603], [8.826, 3.444, 6.389], [0.48, 1.343, 7.427], [0.002, 1.269, 5.868], [3.533, 9.895, 5.018], [1.116, 5.049, 9.521], [3.462, 3.5, 5.981], [7.404, 2.807, 5.917], [4.726, 8.61, 6.982], [8.807, 0.345, 8.429], [3.287, 2.171, 5.074], [6.19, 7.729, 16.152], [3.953, 1.818, 8.129], [8.256, 0.854, 11.769], [2.821, 0.724, 5.621], [0.38, 10.761, 12.108], [9.991, 2.781, 5.461], [6.677, 10.631, 9.953], [9.069, 2.975, 7.931], [2.299, 3.569, 12.757], [6.768, 6.92, 7.181], [9.789, 1.638, 8.488], [0.836, 6.633, 6.441], [1.796, 0.611, 12.812], [7.237, 9.408, 6.936], [6.115, 8.916, 11.923], [10.207, 1.728, 10.082], [9.831, 2.429, 12.885], [3.229, 7.18, 5.367], [1.272, 0.677, 5.107], [9.953, 6.472, 11.103], [7.194, 2.883, 10.481], [5.952, 8.351, 9.189], [11.317, 5.649, 18.984], [2.325, 6.598, 21.111], [10.054, 3.619, 20.971], [11.345, 6.498, 24.772], [3.288, 6.504, 24.812], [8.856, 4.755, 23.004], [3.753, 2.742, 19.476], [2.14, 1.248, 24.392], [2.241, 9.777, 20.804], [11.382, 4.747, 22.815], [3.289, 9.997, 24.812], [10.23, 6.426, 21.218], [6.089, 6.51, 24.753], [3.781, 9.916, 19.433], [4.72, 10.002, 23.277], [1.309, 4.786, 20.745], [11.368, 7.085, 17.712], [1.578, 8.322, 16.181], [6.091, 3.009, 24.755], [7.538, 10.023, 20.692], [11.382, 8.249, 22.816], [6.13, 8.254, 22.795], [4.789, 2.625, 21.161], [7.457, 2.96, 20.732], [9.973, 6.505, 23.3], [8.007, 4.832, 18.492], [9.972, 3.005, 23.299], [2.14, 8.25, 24.394], [8.858, 8.257, 23.004], [7.38, 1.258, 24.387], [6.089, 10.007, 24.751], [1.094, 1.799, 17.414], [2.141, 4.749, 24.394], [3.602, 1.25, 22.994], [6.129, 4.753, 22.799], [5.078, 5.999, 18.003], [6.761, 10.408, 16.259], [3.269, 4.698, 19.696], [7.382, 4.756, 24.387], [7.599, 6.585, 20.671], [2.199, 5.726, 16.547], [8.529, 6.507, 24.816], [2.469, 7.981, 18.902], [3.604, 4.753, 22.997], [11.345, 10.006, 24.771], [9.052, 9.976, 19.348], [7.448, 2.97, 16.836], [3.291, 2.999, 24.811], [10.501, 0.943, 19.031], [7.382, 8.257, 24.384], [4.966, 6.801, 21.148], [10.324, 8.385, 18.922], [3.79, 6.57, 19.644], [6.5, 8.157, 20.774], [7.934, 0.944, 18.38], [4.721, 3.002, 23.28], [8.532, 3.009, 24.822], [8.854, 1.259, 23.005], [8.364, 4.675, 20.585], [8.529, 10.008, 24.817], [4.72, 6.504, 23.279], [6.344, 1.334, 20.69], [3.601, 8.252, 22.992], [9.972, 10.008, 23.298], [10.185, 9.928, 21.126], [1.228, 3.162, 15.705], [4.932, 9.933, 21.137], [6.128, 1.255, 22.798], [11.349, 2.999, 24.768], [11.38, 1.246, 22.812], [11.459, 8.036, 20.726], [1.169, 11.472, 20.689], [7.229, 5.313, 16.205], [4.183, 9.574, 17.197], [2.023, 2.812, 20.721], [8.976, 4.602, 16.831], [6.04, 8.969, 17.274], [9.848, 6.168, 16.678], [3.082, 0.509, 11.863], [2.782, 9.5, 15.598], [2.276, 11.146, 16.366], [10.115, 3.453, 17.598], [5.578, 3.443, 18.613], [8.35, 8.83, 13.362], [7.574, 8.825, 18.29], [1.176, 4.526, 12.138], [5.228, 8.355, 19.053], [4.647, 6.746, 12.455], [2.765, 3.132, 17.571], [5.92, 4.614, 17.312], [9.183, 3.951, 15.064], [9.772, 0.937, 16.48], [4.039, 8.662, 14.783], [8.013, 1.287, 16.554], [5.535, 1.512, 11.856], [2.677, 4.15, 15.942], [5.066, 0.972, 19.114], [4.66, 4.108, 16.091], [7.972, 1.692, 14.653]]}, "run_times": ["melt and quench of 2 cells with the learned potential PET-MAD, 64 runs (171 atoms): 2,789 to 5,677 s each on 4 vCPUs (AMD EPYC, Intel Xeon).", "r²SCAN relaxation, 128 runs (171 atoms): 146 to 1,477 s each on 16 vCPUs (AMD EPYC, Intel Xeon).", "HSE06 single point, 4 runs (171 atoms): 483 to 1,180 s each on 16 vCPUs (AMD EPYC, Intel Xeon)."]}